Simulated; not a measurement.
{"series": "recombinative desorption, as the cover of the other sites changes (reaction: Cl* + H* → HCl(g); crystal: Si; face: (001)-2×1; top layers: with its top three layers of Ge; at the two atoms of one dimer (Ge–Cl and Ge–H))", "what_changes": "the cover of the other sites", "about": "These values are gathered from the members' own records, and the series may have further members that aren't given here. A pair of members is compared in the methods that have both. The methods disagree on it if two put it in opposite orders, each by more than any stated margin, and it's otherwise too close to tell if one is within that margin. Signs are counted likewise. A percentage is null where the mean size is within the margin. Agreement between methods doesn't show that they're right.", "quantities": [{"quantity": "the barrier from the lowest earlier minimum on the surface to the saddle, in eV", "methods_and_checks": [{"for": ["H"], "about": "Plane-wave PAW DFT on slabs in the DFT code, with no zero-point terms. A learned potential proposed the structures, r²SCAN+rVV10 converged them, and any other method is a single point on those. This sort of step missed our check against measurements. Against 6 measured barriers to the desorption of H₂ from Si, Ge and diamond, and of HCl and HBr from Ge, with zero-point terms added and the lowest of our mechanisms for each, r²SCAN+rVV10 was off by 0.33 eV on average (15% of their mean size), and too high in 4. On the same structures the error was 0.34 eV (15%) in HSE06-D3(BJ), 0.43 eV (19%) in rev-vdW-DF2, 0.49 eV (21%) in RPBE. Of 8 differences over 0.3 eV between those cases, r²SCAN+rVV10 had the right sign in 8, and was off by 0.63 eV (39%) on average. Most of the references rest on desorption peaks with an assumed prefactor, and are uncertain by about 15%. The largest misses, on diamond, are each for one mechanism. RPBE has no dispersion term, so can put a state that dispersion binds, as it does a large adsorbed molecule, far too high. The methods' agreement is therefore also counted without it. A value “on a cluster” is a hybrid's on the slab, corrected to the named method on a cluster that is cut from it, and so isn't independent of that hybrid's."}, {"for": ["none"], "about": "Plane-wave PAW DFT on slabs in the DFT code, with no zero-point terms. A learned potential proposed the structures, r²SCAN+rVV10 converged them, and any other method is a single point on those. This sort of step missed our check against measurements. Against 6 measured barriers to the desorption of H₂ from Si, Ge and diamond, and of HCl and HBr from Ge, with zero-point terms added and the lowest of our mechanisms for each, r²SCAN+rVV10 was off by 0.33 eV on average (15% of their mean size), and too high in 4. On the same structures the error was 0.34 eV (15%) in HSE06-D3(BJ), 0.43 eV (19%) in rev-vdW-DF2, 0.49 eV (21%) in RPBE. Of 8 differences over 0.3 eV between those cases, r²SCAN+rVV10 had the right sign in 8, and was off by 0.63 eV (39%) on average. Most of the references rest on desorption peaks with an assumed prefactor, and are uncertain by about 15%. The largest misses, on diamond, are each for one mechanism. RPBE has no dispersion term, so can put a state that dispersion binds, as it does a large adsorbed molecule, far too high. The methods' agreement is therefore also counted without it."}], "members": [{"member": "H", "r²SCAN+rVV10": 1.81, "HSE06-D3(BJ)": 1.81, "rev-vdW-DF2": 1.51, "RPBE": 1.53, "ωB97M-V on a cluster": 2.0}, {"member": "none", "r²SCAN+rVV10": 1.65, "HSE06-D3(BJ)": 1.66, "rev-vdW-DF2": 1.41, "RPBE": 1.44}], "agreement": {"margin": 0.03, "all methods but RPBE and ωB97M-V on a cluster": {"on_each_member's_sign": {"agree": 2, "disagree": 0}, "on_each_pair's_order": {"agree": 1, "disagree": 0}}, "all methods": {"on_each_member's_sign": {"agree": 2, "disagree": 0}, "on_each_pair's_order": {"agree": 1, "disagree": 0}}, "HSE06-D3(BJ) against r²SCAN+rVV10": {"on_each_member's_sign": {"agree": 2, "disagree": 0}, "on_each_pair's_order": {"agree": 1, "disagree": 0}, "mean_difference": 0.005, "mean_absolute_difference_as_percent_of_the_mean_size": 0.3, "mean_absolute_difference_in_changes_between_members_as_percent_of_their_mean_size": 6.2}, "rev-vdW-DF2 against r²SCAN+rVV10": {"on_each_member's_sign": {"agree": 2, "disagree": 0}, "on_each_pair's_order": {"agree": 1, "disagree": 0}, "mean_difference": -0.27, "mean_absolute_difference_as_percent_of_the_mean_size": 15.6, "mean_absolute_difference_in_changes_between_members_as_percent_of_their_mean_size": 37.5}, "RPBE against r²SCAN+rVV10": {"on_each_member's_sign": {"agree": 2, "disagree": 0}, "on_each_pair's_order": {"agree": 1, "disagree": 0}, "mean_difference": -0.245, "mean_absolute_difference_as_percent_of_the_mean_size": 14.2, "mean_absolute_difference_in_changes_between_members_as_percent_of_their_mean_size": 43.8}}}, {"quantity": "the largest rise on the whole way from the reactants to the products, any desorption included, in eV", "methods_and_checks": [{"for": ["H"], "about": "Plane-wave PAW DFT on slabs in the DFT code, with no zero-point terms. A learned potential proposed the structures, r²SCAN+rVV10 converged them, and any other method is a single point on those. This sort of step missed our check against measurements. Against 6 measured barriers to the desorption of H₂ from Si, Ge and diamond, and of HCl and HBr from Ge, with zero-point terms added and the lowest of our mechanisms for each, r²SCAN+rVV10 was off by 0.33 eV on average (15% of their mean size), and too high in 4. On the same structures the error was 0.34 eV (15%) in HSE06-D3(BJ), 0.43 eV (19%) in rev-vdW-DF2, 0.49 eV (21%) in RPBE. Of 8 differences over 0.3 eV between those cases, r²SCAN+rVV10 had the right sign in 8, and was off by 0.63 eV (39%) on average. Most of the references rest on desorption peaks with an assumed prefactor, and are uncertain by about 15%. The largest misses, on diamond, are each for one mechanism. RPBE has no dispersion term, so can put a state that dispersion binds, as it does a large adsorbed molecule, far too high. The methods' agreement is therefore also counted without it. A value “on a cluster” is a hybrid's on the slab, corrected to the named method on a cluster that is cut from it, and so isn't independent of that hybrid's."}, {"for": ["none"], "about": "Plane-wave PAW DFT on slabs in the DFT code, with no zero-point terms. A learned potential proposed the structures, r²SCAN+rVV10 converged them, and any other method is a single point on those. This sort of step missed our check against measurements. Against 6 measured barriers to the desorption of H₂ from Si, Ge and diamond, and of HCl and HBr from Ge, with zero-point terms added and the lowest of our mechanisms for each, r²SCAN+rVV10 was off by 0.33 eV on average (15% of their mean size), and too high in 4. On the same structures the error was 0.34 eV (15%) in HSE06-D3(BJ), 0.43 eV (19%) in rev-vdW-DF2, 0.49 eV (21%) in RPBE. Of 8 differences over 0.3 eV between those cases, r²SCAN+rVV10 had the right sign in 8, and was off by 0.63 eV (39%) on average. Most of the references rest on desorption peaks with an assumed prefactor, and are uncertain by about 15%. The largest misses, on diamond, are each for one mechanism. RPBE has no dispersion term, so can put a state that dispersion binds, as it does a large adsorbed molecule, far too high. The methods' agreement is therefore also counted without it."}], "members": [{"member": "H", "r²SCAN+rVV10": 2.1, "HSE06-D3(BJ)": 2.08, "rev-vdW-DF2": 1.7, "RPBE": 1.53, "ωB97M-V on a cluster": 2.14}, {"member": "none", "r²SCAN+rVV10": 1.91, "HSE06-D3(BJ)": 1.87, "rev-vdW-DF2": 1.56, "RPBE": 1.44}], "agreement": {"margin": 0.03, "all methods but RPBE and ωB97M-V on a cluster": {"on_each_member's_sign": {"agree": 2, "disagree": 0}, "on_each_pair's_order": {"agree": 1, "disagree": 0}}, "all methods": {"on_each_member's_sign": {"agree": 2, "disagree": 0}, "on_each_pair's_order": {"agree": 1, "disagree": 0}}, "HSE06-D3(BJ) against r²SCAN+rVV10": {"on_each_member's_sign": {"agree": 2, "disagree": 0}, "on_each_pair's_order": {"agree": 1, "disagree": 0}, "mean_difference": -0.03, "mean_absolute_difference_as_percent_of_the_mean_size": 1.5, "mean_absolute_difference_in_changes_between_members_as_percent_of_their_mean_size": 10.5}, "rev-vdW-DF2 against r²SCAN+rVV10": {"on_each_member's_sign": {"agree": 2, "disagree": 0}, "on_each_pair's_order": {"agree": 1, "disagree": 0}, "mean_difference": -0.375, "mean_absolute_difference_as_percent_of_the_mean_size": 18.7, "mean_absolute_difference_in_changes_between_members_as_percent_of_their_mean_size": 26.3}, "RPBE against r²SCAN+rVV10": {"on_each_member's_sign": {"agree": 2, "disagree": 0}, "on_each_pair's_order": {"agree": 1, "disagree": 0}, "mean_difference": -0.52, "mean_absolute_difference_as_percent_of_the_mean_size": 25.9, "mean_absolute_difference_in_changes_between_members_as_percent_of_their_mean_size": 52.6}}}, {"quantity": "the reaction energy, in eV", "methods_and_checks": [{"for": ["H"], "about": "Plane-wave PAW DFT on slabs in the DFT code, with no zero-point terms. A learned potential proposed the structures, r²SCAN+rVV10 converged them, and any other method is a single point on those. This sort of step missed our check against measurements. Against 6 measured barriers to the desorption of H₂ from Si, Ge and diamond, and of HCl and HBr from Ge, with zero-point terms added and the lowest of our mechanisms for each, r²SCAN+rVV10 was off by 0.33 eV on average (15% of their mean size), and too high in 4. On the same structures the error was 0.34 eV (15%) in HSE06-D3(BJ), 0.43 eV (19%) in rev-vdW-DF2, 0.49 eV (21%) in RPBE. Of 8 differences over 0.3 eV between those cases, r²SCAN+rVV10 had the right sign in 8, and was off by 0.63 eV (39%) on average. Most of the references rest on desorption peaks with an assumed prefactor, and are uncertain by about 15%. The largest misses, on diamond, are each for one mechanism. RPBE has no dispersion term, so can put a state that dispersion binds, as it does a large adsorbed molecule, far too high. The methods' agreement is therefore also counted without it. A value “on a cluster” is a hybrid's on the slab, corrected to the named method on a cluster that is cut from it, and so isn't independent of that hybrid's."}, {"for": ["none"], "about": "Plane-wave PAW DFT on slabs in the DFT code, with no zero-point terms. A learned potential proposed the structures, r²SCAN+rVV10 converged them, and any other method is a single point on those. This sort of step missed our check against measurements. Against 6 measured barriers to the desorption of H₂ from Si, Ge and diamond, and of HCl and HBr from Ge, with zero-point terms added and the lowest of our mechanisms for each, r²SCAN+rVV10 was off by 0.33 eV on average (15% of their mean size), and too high in 4. On the same structures the error was 0.34 eV (15%) in HSE06-D3(BJ), 0.43 eV (19%) in rev-vdW-DF2, 0.49 eV (21%) in RPBE. Of 8 differences over 0.3 eV between those cases, r²SCAN+rVV10 had the right sign in 8, and was off by 0.63 eV (39%) on average. Most of the references rest on desorption peaks with an assumed prefactor, and are uncertain by about 15%. The largest misses, on diamond, are each for one mechanism. RPBE has no dispersion term, so can put a state that dispersion binds, as it does a large adsorbed molecule, far too high. The methods' agreement is therefore also counted without it."}], "members": [{"member": "H", "r²SCAN+rVV10": 2.1, "HSE06-D3(BJ)": 2.08, "rev-vdW-DF2": 1.7, "RPBE": 1.38, "ωB97M-V on a cluster": 2.14}, {"member": "none", "r²SCAN+rVV10": 1.91, "HSE06-D3(BJ)": 1.87, "rev-vdW-DF2": 1.56, "RPBE": 1.22}], "agreement": {"margin": 0.03, "all methods but RPBE and ωB97M-V on a cluster": {"on_each_member's_sign": {"agree": 2, "disagree": 0}, "on_each_pair's_order": {"agree": 1, "disagree": 0}}, "all methods": {"on_each_member's_sign": {"agree": 2, "disagree": 0}, "on_each_pair's_order": {"agree": 1, "disagree": 0}}, "HSE06-D3(BJ) against r²SCAN+rVV10": {"on_each_member's_sign": {"agree": 2, "disagree": 0}, "on_each_pair's_order": {"agree": 1, "disagree": 0}, "mean_difference": -0.03, "mean_absolute_difference_as_percent_of_the_mean_size": 1.5, "mean_absolute_difference_in_changes_between_members_as_percent_of_their_mean_size": 10.5}, "rev-vdW-DF2 against r²SCAN+rVV10": {"on_each_member's_sign": {"agree": 2, "disagree": 0}, "on_each_pair's_order": {"agree": 1, "disagree": 0}, "mean_difference": -0.375, "mean_absolute_difference_as_percent_of_the_mean_size": 18.7, "mean_absolute_difference_in_changes_between_members_as_percent_of_their_mean_size": 26.3}, "RPBE against r²SCAN+rVV10": {"on_each_member's_sign": {"agree": 2, "disagree": 0}, "on_each_pair's_order": {"agree": 1, "disagree": 0}, "mean_difference": -0.705, "mean_absolute_difference_as_percent_of_the_mean_size": 35.2, "mean_absolute_difference_in_changes_between_members_as_percent_of_their_mean_size": 15.8}}}]}